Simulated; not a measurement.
{"formula": "PaTiI6", "space_group": "P-31m", "property": "refractive index and optical absorption", "method": {"name": "r²SCAN+U+rVV10 by independent particles, moved to HSE06's gap, without excitons, local fields, phonons or spin–orbit coupling", "program": "dft", "known_error": "We have no test on magnets, and in our tests on 54 other crystals with direct gaps over 1.2 eV, it missed the refractive index measured below the gap by 3% on average."}, "notes": ["Spin–orbit coupling, which is left out, splits a partly filled f shell, and may change the gap and this spectrum markedly.", "HSE06 can hold up moments and open a false gap in a compound that is really a metal, as many with one d electron or a mixed valence are.", "The onsets share the error of HSE06's gap. We have no test on such magnets, and in our tests on four magnetic dioxides of actinides HSE06 missed the measured gap by 0.3 eV on average.", "The remaining notes are on the crystal's structure and ground state.", "Few compounds of Pa have been made, so a missing competing phase is likelier than usual.", "A partly filled 5f shell has several states in r²SCAN, and a calculation can end in one that is up to 0.1 eV per atom above the lowest, with another gap and another ranking of the magnetic orders.", "r²SCAN puts the filled 5f levels of protactinium too high and the empty ones too low, so the real gap may be much wider than r²SCAN's, as it was by 1.5 to 2 eV in our tests of three dioxides.", "With spin–orbit coupling a gap in r²SCAN+U+rVV10 is usually too narrow, so it needn't be nearer the real one than the gap without.", "r²SCAN+U+rVV10 can choose the wrong magnetic order, or give one to a crystal that really has none."], "caution": "Some of these results are doubtful; see the notes after them.", "structure": {"cell": {"a": 7.318, "c": 7.136}, "sites": [["Pa", "1a", 0, 0, 0], ["Ti", "1b", 0, 0, 0.5], ["I", "6k", 0.3265, 0, 0.2619]], "relaxed_in": "r²SCAN+U+rVV10 (U = 1.4 eV on Ti)", "starting_structure": "a calculated one from the Alexandria database"}, "values": {"refractive_index_at_long_wavelengths": 2.12, "electronic_permittivity": 4.5, "refractive_index_at_589_nm": 2.38, "refractive_index_at_589_nm_by_polarisation": {"across c": 2.15, "along c": 2.78}, "birefringence_at_long_wavelengths": 0.176, "birefringence_at_589_nm": 0.634, "abbe_number": null, "onset_of_direct_absorption_at_1_per_μm_eV": 2.12, "onset_above_band_gap_eV": 0.13, "onset_of_direct_absorption_at_10_per_μm_eV": 3.09, "direct_absorption_at_589_nm_per_μm": 0, "efficiency_of_an_ideal_solar_cell_0.5_μm_thick_by_direct_absorption_percent": 9.8}, "ground_state": {"method": "r²SCAN+U+rVV10", "program": "dft", "energy_above_hull_meV_per_atom": 0, "magnetic_order": "antiferromagnetic"}, "notes_on_the_results": {"notes": ["Every transition is moved up by 1.04 eV, which makes the least direct gap 2.12 eV, as in HSE06. The band gap in HSE06 is 1.99 eV, and without phonons nothing is absorbed between the two.", "The transition across r²SCAN+U+rVV10's least direct gap is weak: its Kane energy 2|p|²/m is 0.03 eV, as a mean over polarisations (0.00 across c and 0.08 along c). No transition at that point up to 3.0 eV higher has a mean Kane energy of 1 eV.", "Some polarisation reaches 1 per μm at 2.12 eV, but from 2.28 to 2.58 eV none does, and only at 3.11 eV do they all. By axis, it is first reached at 2.61 eV across c and 2.12 eV along c. In between, the strongest absorption falls back to 0.06 per μm, at 2.36 eV.", "Up to 9 eV, the mean ε₂, smoothed by 0.1 eV, has peaks of 2.1 at 3.1 eV and 5.2 at 5.7 eV.", "The mean index rises by 0.0782 from 656 to 486 nm, for an Abbe number of 17.7, which doesn't count, since the crystal absorbs at or near those wavelengths.", "Sunlight (AM1.5G) offers 14.7 mA/cm² above the band gap of 1.99 eV, of which a film 500 nm thick on a mirror, with no reflection at its front, absorbs 6.4 by direct transitions. With only the radiative loss of a perfect absorber with that gap, a film's efficiency would be 9.8%.", "In a magnet one shift for all transitions is crude, and those within an ion's own shell, which colour many such crystals, are missing. Local fields would lower the index and the absorption most for light polarised perpendicular to its chains. With Pa, spin–orbit coupling could lower the edge by anything from almost nothing to about 1.2 eV, and no value from this spectrum is corrected for that. If p, d or f levels of Pa and I form a band edge, spin–orbit coupling mixes them, which can brighten a weak or forbidden transition, though not one that parity forbids, and can shrink the spread between polarisations. r²SCAN+U+rVV10 misplaces the f levels of Pa, so the transitions from or to them are unreliable.", "The order of its spins splits polarisations that the given structure makes alike, so the spread of the onsets is unsure, and the birefringence may owe something to that order.", "A weaker band lies below the main absorption, and the onset at 1 per μm may be either's.", "The remaining notes are on the crystal's structure and ground state.", "The crystal's relaxation began in space group C2/m with 8 atoms in the primitive cell, and ended within 0.03 Å of the higher symmetry of space group P-31m.", "The ground state's moments on protactinium are the spins alone, without the orbital moments that spin–orbit coupling brings. The real moments on protactinium, and their order, may be quite different, or they may vanish."]}, "run_times": {"this_property": ["HSE06 single point with band energies, 2 runs (16 atoms, 12 k-points, bands at 8 k-points, spin-polarised): 15 to 20 min each on 32 vCPUs (Intel Xeon).", "PBEsol+U single point, 2 runs (16 atoms, 4 k-points, spin-polarised): 25 s to 6.0 min each on 4 vCPUs (Intel Xeon).", "PBEsol+U search for the lowest filling of the orbitals (16 atoms, 4 k-points, spin-polarised, light settings): 4.7 min on 4 vCPUs (Intel Xeon).", "r²SCAN+U+rVV10 single point with independent-particle optics, 2 runs (16 atoms, 80 k-points, spin-polarised): 2.1 min (1 k-point for the optics, 63 empty bands) and 2.4 h (144 empty bands, k·p interpolation between the k-points) on 16 vCPUs.", "Together these used 58 vCPU-hours."]}}